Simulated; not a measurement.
{"formula": "BaCa2PbCl8", "space_group": "P2/m", "property": "Bader charges", "method": {"name": "r²SCAN+rVV10, with Bader's analysis of the density", "program": "our DFT code", "known_error": "In our tests on over 100 crystals, our DFT code's and VASP's mean charges of an element differed by 0.01 e in the median, and by about 0.3 e at most, in perchlorates, where our DFT code's match a calculation with all the electrons."}, "notes": ["Sites are numbered by element in the order of the structure's list, and are given only where an element's atoms differ by 0.05 e or more.", "A Bader charge is not an oxidation state: in a salt it's usually smaller, and in an alloy it also counts how the atoms share the space.", "Our own script averages the atoms' charges, and gives any maximum of the density on a bond between two like atoms of a non-metal or metalloid to those atoms.", "The values leave out spin–orbit coupling.", "The remaining notes are on the crystal's structure and ground state.", "Without spin–orbit coupling, the gap in r²SCAN+rVV10 of a halide of Tl or Pb is typically about 10% too narrow.", "With spin–orbit coupling a gap in r²SCAN+rVV10 is usually too narrow, so it needn't be nearer the real one than the gap without."], "values": {"mean_charges_e": {"Ba": 1.62, "Ca": 1.62, "Pb": 1.36, "Cl": -0.78}, "charges_of_unlike_sites_e": {"Cl1": -0.82, "Cl2": -0.77, "Cl3": -0.76}, "mean_basin_volumes_Å3": {"Ba": 27.1, "Ca": 13.6, "Pb": 24.1, "Cl": 35.4}}, "structure": {"cell": {"a": 6.528, "b": 8.654, "c": 6.506, "beta": 90.71}, "sites": [["Ba", "1a", 0, 0, 0], ["Ca", "2l", 0.5, 0.2546, 0.5], ["Pb", "1b", 0, 0.5, 0], ["Cl", "2m", 0.2715, 0, 0.6227], ["Cl", "2n", 0.2662, 0.5, 0.6413], ["Cl", "4o", 0.2663, 0.2622, 0.1528]], "relaxed_in": "r²SCAN+rVV10", "starting_structure": "a calculated one from the Alexandria database"}, "ground_state": {"method": "r²SCAN+rVV10", "program": "our DFT code", "energy_above_hull_meV_per_atom": 74, "magnetic_order": "none"}, "run_times": {"this_property": ["Our DFT code, r²SCAN+rVV10 single point with Bader charges (12 atoms, 96 k-points): 12 s on 16 vCPUs (Intel Xeon)."]}}